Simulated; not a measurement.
{"material": "amorphous SiO₂/largely crystalline HfO₂ with an oxide layer of 50% Ca and 50% Ce, at 10.9×10¹⁴ cations/cm²", "family": "thinner and thicker dipole layers between amorphous silica and largely crystalline hafnia", "design": {"dopant": "Ca", "codopant": "Ce", "share": 50, "cations": 12}, "added_cations_1e14_per_cm2": {"Ca": 5.44, "Ce": 5.44}, "method": "Learned potentials made this structure. NEP89 quenched the two films, and PET-MAD relaxed them, and then, with every mass set to 25 u, melted the middle of the stack at 5000 K, held it at 3200 K for 4.5 ps, cooled it to 1400 K in 9 ps and then to 100 K, and relaxed it. r²SCAN at 500 eV (PAW, Γ point, dipole correction) then relaxed it for up to 12 steps, towards 0.12 eV/Å. Atoms tagged 0 stayed where the potentials put them, and those tagged 2 moved as one body. The undoped stacks' and crystalline oxides' values were calculated beforehand in the DFT code, with the same PAW files. A threshold shift is the vacuum step of a blank, which is the same stack with a layer of HfO₂, less this stack's. The blank's layer has as many cations as this one. What HSE06 adds to the blank is taken from a blank with eight. No cell was tested for whether bonds still join the silica to the hafnia.", "check_against_measurements": "At this dose the method failed its check. With La, Al and Y, mean shifts from the blank were 0.37 V off, where predicting no shift gives 0.29, though the three came out in the measured order. From the stack with no layer, which wasn't the check's zero, they were 0.20 V off. The measured values were interpolated or scaled from other doses, and the other elements and quantities are unchecked at this one. No measured shift was compared for Ca. No measured shift was compared for Ce.", "limits": "There is no silicon channel, gate metal or fixed charge, and the layer was put at the interface by hand. The potentials have no explicit long-range electrostatics. PET-MAD's energies favour large dipoles more than r²SCAN's do, so it probably exaggerates differences between layers. The slab's free faces can set its gap. The melt's height is fixed by an assumed volume for each oxide, which the added thickness mostly repeats.", "note": "This is one small glass. Its step scatters from glass to glass by 0.6 to 1.2 V, depending on the layer, so only the mean of many is a prediction. A state's shares are as the DFT code divides it among the atoms, and another division would give other shares.", "zero_of_the_shifts": "The blank only adds HfO₂ to HfO₂, which should shift nothing, yet its vacuum step lies 0.41 ± 0.05 V from that of the stack with no layer, for an unknown cause. So the zero of these shifts is unsure by about that much, and those from the blank were mostly more negative than the measured ones.", "threshold_shift_of_all_cells_V": {"mean": -0.842, "standard_error": 0.06, "cells": 122, "mean_from_the_stack_with_no_layer": -0.416}, "r2SCAN": {"vacuum_step_hafnia_less_silica_eV": -0.636, "slab_gap_eV": 1.266, "highest_filled_state_shares": {"O": 0.93, "Si": 0.0, "Hf": 0.05, "Ca": 0.02, "Ce": 0.01}, "lowest_empty_state_shares": {"O": 0.04, "Si": 0.0, "Hf": 0.0, "Ca": 0.0, "Ce": 0.96}, "threshold_shift_V": -1.254, "largest_force_left_eV_per_angstrom": 0.098, "dopants": {"Ca": {"effective_coordination_number": 5.07, "oxygen_bond_angstrom": 2.37, "share_of_its_oxygens_on_Si": 0.46, "share_of_its_oxygens_on_Hf": 0.54}, "Ce": {"effective_coordination_number": 5.02, "oxygen_bond_angstrom": 2.204, "share_of_its_oxygens_on_Si": 0.42, "share_of_its_oxygens_on_Hf": 0.42}}, "Si_O_Si_bridges": 40, "oxygens_on_one_Si": 16, "O_O_bonds": 0}, "structure_from_the_learned_potentials": {"cell_angstrom": [10.5, 10.5, 30.0], "elements": "O Si O O O O O O Si Si O O O Si O O O Si O O Si O O O Si Si O Si Si Si Si O O O O O O Si Si O Si O Si O O O O O Si Si O O O Si O O O Si O O Si O Si O O Si Si O O O O O Hf O O O Hf O O O O O O O O O Hf O Hf O O O O O O O Hf O O O O O Hf O Hf O O O Hf O Hf Hf Hf O O O Hf O Hf Hf O O O Hf Hf O Hf O Hf O O Hf O O O Hf O Hf Hf Hf O Hf O O Ca O O O Ce O Ca O Ce O O Ca Ca O Ce Ce Ca O O O Ca O Ce Ce O O O O O O", "tags": "110000110001111101010001101100011000100010010101110001001001010101101000212111222211222212122122111221111212222212121111211221222122111112122111111111111111111111111111111111", "positions_angstrom": [[8.372, 3.839, 12.056], [0.79, 1.116, 9.301], [7.84, 9.416, 5.561], [8.157, 5.403, 7.351], [1.144, 0.239, 5.808], [3.814, 4.537, 5.549], [7.401, 9.639, 10.323], [6.204, 1.148, 9.78], [5.002, 1.686, 6.084], [2.759, 5.348, 6.511], [5.724, 2.92, 5.338], [2.66, 6.061, 10.939], [4.756, 9.397, 9.896], [7.739, 10.24, 11.834], [5.224, 5.911, 9.919], [9.321, 9.918, 12.08], [7.448, 3.324, 8.859], [8.73, 5.233, 11.318], [1.737, 1.59, 7.93], [2.641, 3.589, 12.394], [8.158, 5.497, 5.723], [0.932, 2.723, 5.61], [3.029, 6.828, 5.93], [9.226, 4.967, 9.771], [0.07, 9.286, 11.298], [9.995, 9.21, 8.614], [9.972, 8.448, 10.023], [8.661, 2.481, 12.902], [6.322, 9.556, 6.127], [4.019, 7.942, 6.545], [8.679, 4.283, 8.401], [6.682, 9.632, 12.87], [9.873, 5.993, 12.142], [1.177, 5.092, 6.41], [6.14, 9.698, 7.745], [0.122, 8.522, 5.565], [3.275, 9.341, 12.323], [4.744, 5.787, 8.407], [5.435, 4.437, 5.792], [9.903, 0.354, 8.663], [0.138, 6.927, 13.269], [5.652, 0.36, 5.467], [0.051, 3.935, 6.188], [5.366, 4.688, 12.425], [9.838, 3.474, 7.583], [4.736, 3.322, 9.701], [8.956, 8.503, 7.601], [1.098, 10.365, 10.498], [3.353, 2.172, 15.796], [5.971, 2.541, 9.01], [4.578, 7.365, 7.982], [5.369, 8.294, 5.714], [9.338, 4.465, 5.234], [7.756, 2.203, 15.987], [8.583, 6.984, 5.323], [2.973, 9.179, 6.455], [7.992, 2.728, 14.406], [1.333, 9.26, 6.412], [5.412, 1.902, 7.629], [0.944, 2.483, 10.112], [9.041, 8.372, 5.979], [6.942, 0.946, 19.089], [1.845, 1.586, 6.31], [7.724, 1.369, 12.158], [5.596, 4.886, 7.354], [5.788, 5.934, 11.51], [6.122, 10.073, 9.375], [3.397, 1.702, 5.901], [0.766, 8.2, 12.299], [3.217, 5.222, 8.094], [0.969, 8.95, 7.968], [6.674, 5.241, 5.094], [6.57, 7.798, 24.48], [6.243, 2.728, 16.225], [0.026, 6.06, 24.853], [1.379, 9.565, 20.884], [8.211, 9.693, 19.475], [9.426, 2.534, 21.201], [2.468, 9.556, 24.901], [5.273, 9.547, 24.85], [2.787, 4.3, 23.077], [0.067, 4.311, 22.89], [4.185, 9.533, 21.219], [7.03, 4.26, 19.051], [2.469, 6.05, 24.895], [8.043, 0.801, 23.089], [6.569, 0.799, 24.477], [7.715, 9.552, 24.906], [0.414, 4.274, 20.803], [0.074, 0.802, 22.893], [4.212, 6.063, 21.239], [0.019, 2.563, 24.844], [2.792, 0.801, 23.085], [4.312, 7.609, 19.149], [5.324, 7.792, 22.892], [8.045, 7.805, 23.096], [4.371, 7.509, 16.717], [9.633, 4.164, 19.227], [7.138, 9.058, 17.916], [5.316, 4.297, 22.884], [2.463, 2.555, 24.895], [1.757, 4.187, 19.11], [5.62, 0.853, 20.789], [9.419, 9.64, 21.277], [3.034, 2.559, 19.516], [0.075, 7.817, 22.901], [6.684, 9.475, 20.777], [8.039, 4.307, 23.084], [3.907, 6.05, 23.367], [7.71, 2.552, 24.895], [9.157, 6.055, 23.38], [1.319, 4.304, 24.473], [2.866, 6.008, 19.393], [5.322, 0.794, 22.889], [1.658, 1.034, 19.046], [5.272, 6.043, 24.845], [5.433, 7.804, 20.815], [9.497, 0.824, 19.223], [0.243, 7.785, 20.751], [8.438, 5.87, 19.199], [5.268, 2.55, 24.842], [9.195, 7.886, 19.443], [1.553, 7.689, 19.081], [1.325, 7.805, 24.483], [1.32, 0.804, 24.478], [1.474, 6.03, 20.942], [3.908, 9.551, 23.372], [7.715, 6.048, 24.904], [9.152, 2.556, 23.37], [4.301, 4.343, 19.322], [0.025, 9.563, 24.864], [3.903, 2.551, 23.366], [4.224, 2.529, 21.218], [8.978, 6.274, 17.388], [6.747, 2.613, 20.958], [8.212, 2.58, 19.434], [6.731, 6.286, 20.486], [6.565, 4.3, 24.472], [0.331, 0.843, 20.778], [9.161, 9.556, 23.384], [2.793, 7.803, 23.088], [5.704, 4.414, 20.738], [1.525, 2.542, 21.048], [9.459, 5.97, 21.152], [5.111, 4.349, 17.192], [9.77, 7.364, 14.547], [1.776, 1.867, 15.54], [7.605, 0.584, 15.954], [3.306, 8.092, 10.723], [10.214, 2.228, 13.088], [7.776, 7.652, 16.096], [5.922, 6.362, 16.656], [2.698, 3.902, 10.418], [7.38, 6.131, 11.318], [3.733, 7.552, 14.82], [3.539, 5.717, 13.469], [5.555, 2.866, 13.862], [4.998, 7.231, 12.134], [1.141, 3.506, 14.112], [4.768, 9.197, 13.79], [0.486, 2.626, 17.426], [5.8, 8.926, 15.635], [3.528, 2.491, 17.391], [3.845, 9.462, 17.316], [0.507, 6.327, 16.313], [8.717, 2.608, 17.217], [5.798, 0.182, 17.057], [2.852, 9.572, 19.242], [4.345, 0.848, 19.26], [0.37, 4.183, 15.819], [3.018, 6.112, 17.326], [1.326, 5.959, 13.845], [4.369, 1.027, 15.149], [3.682, 3.6, 14.986]]}, "structure_after_r2SCAN": {"cell_angstrom": [10.5, 10.5, 30.0], "elements": "O Si O O O O O O Si Si O O O Si O O O Si O O Si O O O Si Si O Si Si Si Si O O O O O O Si Si O Si O Si O O O O O Si Si O O O Si O O O Si O O Si O Si O O Si Si O O O O O Hf O O O Hf O O O O O O O O O Hf O Hf O O O O O O O Hf O O O O O Hf O Hf O O O Hf O Hf Hf Hf O O O Hf O Hf Hf O O O Hf Hf O Hf O Hf O O Hf O O O Hf O Hf Hf Hf O Hf O O Ca O O O Ce O Ca O Ce O O Ca Ca O Ce Ce Ca O O O Ca O Ce Ce O O O O O O", "tags": "110000110001111101010001101100011000100010010101110001001001010101101000212111222211222212122122111221111212222212121111211221222122111112122111111111111111111111111111111111", "positions_angstrom": [[8.567, 4.004, 12.009], [0.769, 1.143, 9.271], [7.84, 9.416, 5.561], [8.157, 5.403, 7.351], [1.144, 0.239, 5.808], [3.814, 4.537, 5.549], [7.569, 9.754, 10.165], [6.115, 1.169, 9.809], [5.002, 1.686, 6.084], [2.759, 5.348, 6.511], [5.724, 2.92, 5.338], [2.703, 6.049, 10.653], [4.879, 9.33, 9.907], [7.887, 10.397, 11.662], [5.398, 5.927, 9.847], [9.41, 9.923, 12.055], [7.448, 3.324, 8.859], [8.873, 5.385, 11.238], [1.737, 1.59, 7.93], [2.898, 3.619, 12.219], [8.158, 5.497, 5.723], [0.932, 2.723, 5.61], [3.029, 6.828, 5.93], [9.288, 5.034, 9.697], [0.165, 9.337, 11.247], [9.995, 9.21, 8.614], [10.033, 8.459, 10.023], [8.958, 2.58, 12.661], [6.322, 9.556, 6.127], [4.019, 7.942, 6.545], [8.679, 4.283, 8.401], [6.705, 10.015, 12.658], [10.096, 6.1, 11.982], [1.177, 5.092, 6.41], [6.14, 9.698, 7.745], [0.122, 8.522, 5.565], [3.389, 9.419, 12.276], [4.744, 5.787, 8.407], [5.435, 4.437, 5.792], [9.903, 0.354, 8.663], [0.465, 6.948, 13.087], [5.652, 0.36, 5.467], [0.051, 3.935, 6.188], [5.658, 4.698, 12.309], [9.838, 3.474, 7.583], [4.736, 3.401, 9.627], [8.956, 8.503, 7.601], [1.159, 10.427, 10.443], [3.776, 2.098, 15.471], [5.96, 2.562, 9.0], [4.578, 7.365, 7.982], [5.369, 8.294, 5.714], [9.338, 4.465, 5.234], [8.225, 2.05, 15.716], [8.583, 6.984, 5.323], [2.973, 9.179, 6.455], [8.3, 2.681, 14.173], [1.333, 9.26, 6.412], [5.412, 1.902, 7.629], [0.856, 2.533, 10.046], [9.041, 8.372, 5.979], [7.55, 0.827, 18.728], [1.845, 1.586, 6.31], [8.034, 1.542, 11.807], [5.596, 4.886, 7.354], [5.947, 5.989, 11.414], [6.171, 10.093, 9.356], [3.397, 1.702, 5.901], [0.997, 8.268, 12.152], [3.217, 5.222, 8.094], [0.969, 8.95, 7.968], [6.674, 5.241, 5.094], [7.195, 7.706, 24.086], [6.689, 2.419, 16.099], [0.651, 5.967, 24.459], [1.971, 9.456, 20.505], [8.813, 9.582, 19.096], [10.033, 2.442, 20.804], [3.093, 9.463, 24.506], [5.898, 9.455, 24.456], [3.412, 4.208, 22.682], [0.692, 4.219, 22.496], [4.791, 9.438, 20.813], [7.628, 4.171, 18.689], [3.094, 5.958, 24.5], [8.668, 0.709, 22.695], [7.194, 0.706, 24.082], [8.34, 9.46, 24.512], [1.009, 4.182, 20.426], [0.699, 0.71, 22.499], [4.823, 5.977, 20.835], [0.644, 2.47, 24.45], [3.418, 0.708, 22.691], [4.915, 7.517, 18.734], [5.949, 7.7, 22.497], [8.67, 7.713, 22.701], [4.946, 7.41, 16.488], [10.235, 4.064, 18.831], [7.603, 8.889, 17.626], [5.941, 4.205, 22.49], [3.088, 2.462, 24.501], [2.354, 4.098, 18.776], [6.226, 0.757, 20.41], [10.014, 9.557, 20.873], [3.613, 2.457, 19.177], [0.7, 7.724, 22.506], [7.302, 9.376, 20.418], [8.664, 4.214, 22.689], [4.532, 5.957, 22.973], [8.335, 2.46, 24.501], [9.782, 5.963, 22.985], [1.944, 4.212, 24.079], [3.467, 5.888, 19.054], [5.947, 0.702, 22.494], [2.239, 0.932, 18.71], [5.897, 5.951, 24.451], [6.046, 7.727, 20.424], [10.095, 0.727, 18.819], [0.851, 7.682, 20.355], [9.022, 5.763, 18.834], [5.893, 2.458, 24.448], [9.814, 7.797, 19.041], [2.138, 7.56, 18.671], [1.95, 7.713, 24.089], [1.945, 0.712, 24.084], [2.078, 5.945, 20.588], [4.534, 9.459, 22.978], [8.34, 5.956, 24.51], [9.778, 2.463, 22.976], [4.9, 4.22, 18.945], [0.65, 9.471, 24.47], [4.528, 2.459, 22.971], [4.841, 2.43, 20.838], [9.48, 6.201, 17.025], [7.351, 2.516, 20.575], [8.796, 2.484, 19.06], [7.329, 6.212, 20.086], [7.19, 4.207, 24.078], [0.918, 0.745, 20.392], [9.786, 9.463, 22.99], [3.418, 7.711, 22.694], [6.308, 4.318, 20.347], [2.125, 2.446, 20.692], [10.064, 5.878, 20.757], [5.567, 4.227, 16.781], [10.176, 7.4, 14.395], [2.197, 1.821, 15.188], [8.181, 0.43, 15.646], [3.342, 8.124, 10.74], [10.506, 2.319, 12.808], [8.241, 7.551, 15.727], [6.403, 6.19, 16.119], [2.642, 3.944, 10.262], [7.539, 6.303, 11.282], [3.975, 7.56, 14.734], [3.952, 5.626, 13.561], [5.928, 2.696, 13.426], [5.069, 7.22, 12.063], [1.462, 3.502, 13.898], [4.924, 9.265, 13.721], [1.036, 2.566, 17.162], [6.262, 8.811, 15.314], [3.948, 2.39, 17.055], [4.349, 9.414, 16.944], [1.046, 6.406, 16.112], [9.25, 2.528, 16.855], [6.339, 0.086, 16.781], [3.425, 9.487, 18.878], [4.951, 0.76, 18.872], [0.97, 4.234, 15.668], [3.649, 5.926, 16.996], [1.683, 5.979, 13.559], [4.749, 0.946, 14.798], [4.195, 3.518, 14.714]]}, "run_times": ["melt and quench of 2 cells with the learned potential PET-MAD, 64 runs (174 atoms): 2,897 to 6,172 s each on 4 vCPUs (AMD EPYC, Intel Xeon).", "r²SCAN relaxation, 128 runs (174 atoms): 492 to 6,508 s each on 16 vCPUs (AMD EPYC, Intel Xeon).", "HSE06 single point, 3 runs (174 atoms): 1,021 to 1,399 s each on 16 vCPUs (Intel Xeon)."]}